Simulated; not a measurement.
{"formula": "Tl2PbOsO6", "space_group": "R-3", "property": "band gap under pressure", "method": {"name": "r²SCAN, from cells of slightly less and more volume with the shape and atoms relaxed, at 0 K", "program": "our DFT code", "known_error": "In our tests of r²SCAN on nine mostly stiff crystals without moments, the gap's dE/d ln V was on average 1.0 eV from the measured one and its dE/dP 7 meV per GPa, though a soft crystal's error per GPa can be many times that."}, "notes": ["The remaining notes are on the crystal's structure and ground state.", "The ground state's two gaps alone don't show whether spin–orbit coupling has inverted the bands.", "With spin–orbit coupling a gap in r²SCAN is usually too narrow, unless the bands are inverted, so it needn't be nearer the real one than the gap without."], "caution": "Some of these results are doubtful; see the notes after them.", "structure": {"cell": {"a": 6.188, "c": 13.946}, "sites": [["Tl", "6c", 0, 0, 0.2524], ["Pb", "3a", 0, 0, 0], ["Os", "3b", 0, 0, 0.5], ["O", "18f", 0.0657, 0.4535, 0.2445]], "relaxed_in": "r²SCAN", "starting_structure": "a calculated one, made by putting other elements into a structure from the Materials Project or the Crystallography Open Database and relaxing it with the learned potential PET-OMat"}, "values": {"gap_slope_with_pressure_meV_per_GPa": -85.9, "gap_slope_with_log_volume_eV": 5.42, "least_direct_gap_slope_with_log_volume_eV": 4.41, "hydrostatic_bulk_modulus_GPa": 63.1}, "ground_state": {"method": "r²SCAN", "program": "our DFT code", "energy_above_hull_meV_per_atom": 55, "band_gap_eV": 0.26, "band_gap_with_spin_orbit_eV": 0.14, "magnetic_order": "none"}, "repeats": [{"of": "a calculation under pressure", "report": ["This is VASP's calculation of the response to pressure, in r²SCAN, after the crystal was relaxed again.", "Under pressure: with 1% less and more volume (steps of 0.01 in ln V), and the shape and atoms relaxed, the pressure changes by +0.64 and −0.61 GPa, which is a bulk modulus of 62.5 GPa.", "The r²SCAN gap changes by −54 meV when squeezed and by +54 meV when stretched, so dE/d ln V is 5.41 eV and dE/dP is −86.5 meV per GPa.", "The least direct gap changes by −43 meV when squeezed and by +43 meV when stretched, so its dE/d ln V is 4.33 eV and its dE/dP is −69.3 meV per GPa.", "To allow for noise, this repeat takes a kink 1.5 times as large as a first run would. It may leave a strained cell's shape less fully relaxed, and doesn't refine its search for the band edges."], "run_times": {"this_calculation": ["The learned potential PET-OMat, finite-difference Hessian to precondition DFT's relaxation, 6 runs (10 atoms): 7 to 12 s each on 4 vCPUs (AMD EPYC), summing to 55 s."]}}], "notes_on_the_results": {"notes": ["With 1% less and more volume (steps of 0.01 in ln V), and the shape and atoms relaxed, the pressure changes by +0.64 and −0.62 GPa, which is a bulk modulus of 63.1 GPa. Each 1% of volume changes a by 0.20% and c by 0.60%.", "The r²SCAN gap changes by −54 meV when squeezed and by +54 meV when stretched, so dE/d ln V is 5.42 eV and dE/dP is −85.9 meV per GPa.", "The least direct gap changes by −44 meV when squeezed and by +44 meV when stretched, so its dE/d ln V is 4.41 eV and its dE/dP is −69.9 meV per GPa.", "In this method a strain lowers the structure's energy, so it is mechanically unstable, and these results are for it with its symmetry kept.", "Spin–orbit coupling may invert the bands, and these values, which leave it out, could then be far off.", "The remaining notes are on the crystal's structure and ground state.", "In r²SCAN, a gap as narrow as this crystal's is often half the real one, or less."]}, "run_times": {"this_property": ["Our DFT code, r²SCAN relaxation in a fixed cell, 5 runs (10 atoms, 7×7×7 k-mesh): from 6 s (4 steps) to 12 s (5 steps) on 16 vCPUs, summing to 43 s.", "Our DFT code, r²SCAN single point with band energies, 3 runs (10 atoms, 162 k-points, bands at 146 k-points): 7 to 14 s each on 16 vCPUs (Intel Xeon), summing to 31 s.", "Together these used 20 vCPU-minutes."]}}